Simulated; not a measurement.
{"formula": "Lu3TaO7", "space_group": "P-1", "property": "dielectric response", "method": {"name": "r²SCAN perturbation theory, at 0 K", "program": "dft", "known_error": "In our tests against measurements, in r²SCAN, electronic permittivities under 5, in transition metals' compounds, were typically 10% off (4 crystals), and static ones from 20 to 40 were 16% off (20, mostly measured at room temperature)."}, "notes": ["The indices and the reflectance, at normal incidence, hold well below the gap and above the vibrations, and the polarisability is by Clausius and Mossotti's relation. A single permittivity is a mean over directions, and the single index and the reflectance follow from the mean electronic permittivity. The principal indices are listed lowest first, and the birefringence is their spread.", "Tensors have x along a and y in the plane of a and b, and a Born tensor is that of the atom at its site's listed position, with a row for each direction of the field. An element's sites are numbered in the structure's order.", "The listed frequencies are harmonic, at Γ and transverse, with each degenerate set given once. Stability away from Γ wasn't calculated.", "The values leave out spin–orbit coupling.", "The remaining notes are on the crystal's structure and ground state.", "In a wide-gap oxide of Ti, V, Nb, Ta, Mo or W, the gap in r²SCAN is typically 0 to 15% below the measured edge of absorption, by our tests.", "With spin–orbit coupling a gap in r²SCAN is usually too narrow, so it needn't be nearer the real one than the gap without."], "caution": "Some of these results are doubtful; see the notes after them.", "structure": {"cell": {"a": 6.235, "b": 6.353, "c": 7.437, "alpha": 73.27, "beta": 89.65, "gamma": 82.18}, "sites": [["Lu", "2i", 0.2647, 0.4613, 0.3851], ["Lu", "2i", 0.2681, 0.4525, 0.8939], ["Lu", "2i", 0.4549, 0.9926, 0.7492], ["Ta", "1a", 0, 0, 0], ["Ta", "1b", 0, 0, 0.5], ["O", "2i", 0.0734, 0.6635, 0.1096], ["O", "2i", 0.0797, 0.6753, 0.5471], ["O", "2i", 0.095, 0.9513, 0.7629], ["O", "2i", 0.2939, 0.0684, 0.0204], ["O", "2i", 0.2944, 0.0735, 0.4465], ["O", "2i", 0.4448, 0.3457, 0.6659], ["O", "2i", 0.463, 0.3605, 0.1593]], "relaxed_in": "r²SCAN", "starting_structure": "a guess, made by putting other elements into another crystal's structure, and relaxing or resizing it with learned potentials"}, "values": {"static_permittivity": 29.3, "electronic_permittivity": 4.32, "ionic_permittivity": 25.0, "refractive_index": 2.08, "principal_refractive_indices": [2.049, 2.072, 2.117], "birefringence": 0.067, "reflectance_below_the_gap": 0.123, "electronic_polarisability_Å3_per_formula_unit": 17.5, "static_permittivity_tensor": [[19.7, 2.7, 0.5], [2.7, 38.3, 0], [0.5, 0, 29.8]], "electronic_permittivity_tensor": [[4.29, 0.12, -0.04], [0.12, 4.4, 0], [-0.04, 0, 4.28]], "born_charges_e": [{"site": "Lu1", "mean": 3.84, "tensor": [[3.76, 0.12, -0.11], [-0.05, 3.8, 0.08], [-0.08, 0.05, 3.96]]}, {"site": "Lu2", "mean": 3.76, "tensor": [[3.78, 0.54, -0.1], [0.43, 3.78, 0.1], [-0.04, 0.13, 3.71]]}, {"site": "Lu3", "mean": 3.86, "tensor": [[3.94, -0.46, 0.12], [-0.3, 3.98, -0.12], [0.03, -0.13, 3.66]]}, {"site": "Ta1", "mean": 6.89, "tensor": [[6.83, 0.47, -0.62], [0.45, 6.93, 0.11], [-1.26, 0.58, 6.9]]}, {"site": "Ta2", "mean": 6.93, "tensor": [[6.69, 0.59, 0.26], [0.92, 7.01, 0.13], [0.86, -0.29, 7.08]]}, {"site": "O1", "mean": -2.6, "tensor": [[-2.09, 0.19, -0.19], [0.03, -3.41, 0.58], [-0.11, 0.7, -2.31]]}, {"site": "O2", "mean": -2.64, "tensor": [[-1.97, 0.36, 0.08], [0.16, -3.97, 0.23], [0.07, 0.13, -1.99]]}, {"site": "O3", "mean": -2.86, "tensor": [[-2.08, 0.09, 0.01], [0.08, -1.73, -1.03], [0.02, -1.06, -4.78]]}, {"site": "O4", "mean": -2.61, "tensor": [[-3.72, -0.55, -0.13], [-0.55, -2.02, 0.02], [-0.32, -0.08, -2.09]]}, {"site": "O5", "mean": -2.61, "tensor": [[-3.67, -0.26, 0.37], [-0.24, -2.0, -0.1], [0.56, -0.04, -2.16]]}, {"site": "O6", "mean": -2.5, "tensor": [[-2.23, -0.25, 0.06], [-0.16, -2.7, 0.08], [0.11, 0.04, -2.56]]}, {"site": "O7", "mean": -2.53, "tensor": [[-2.48, -0.3, 0.07], [-0.09, -2.7, 0.05], [-0.05, 0.11, -2.43]]}], "infrared_active_frequencies_cm-1": [56, 64, 86, 98, 104, 126, 131, 132, 155, 167, 181, 204, 213, 237, 255, 267, 292, 295, 303, 337, 357, 358, 375, 376, 425, 474, 481, 521, 555, 575, 589, 657, 676], "permittivity_that_each_adds": [1.7, 2.48, 0.32, 0.74, 0.07, 1.99, 0.89, 1.82, 1.61, 0.42, 0.02, 1.42, 2.25, 0.41, 1.13, 1.86, 1.24, 0.23, 1.12, 0.94, 0.29, 0.22, 0.04, 0.74, 0.08, 0.23, 0.12, 0.03, 0.1, 0.13, 0.11, 0.07, 0.17], "other_optical_frequencies_cm-1": [83, 88, 110, 120, 122, 130, 145, 164, 172, 196, 255, 282, 296, 306, 351, 363, 389, 396, 404, 434, 458, 471, 494, 540, 565, 616, 680, 700, 787, 915], "highest_polar_longitudinal_frequency_cm-1": 770}, "ground_state": {"method": "r²SCAN", "program": "dft", "energy_above_hull_meV_per_atom": 8, "magnetic_order": "none"}, "notes_on_the_results": {"notes": ["The k-mesh may be coarse for the vibrations. It wasn't refined further, since a small error in their forces would change the static permittivity by under 4%.", "Of the 25.0 that the ions add to the mean permittivity, 2.48 comes from the vibration at 64 cm⁻¹ (kinetic energy 61% Lu, 25% Ta and 14% O) and 2.25 from that at 213 cm⁻¹ (56% O, 29% Lu and 15% Ta). The lowest vibration that adds 0.1 or more is at 56 cm⁻¹ (54% Lu, 32% Ta and 15% O), and adds 1.70. The polar vibrations' mean frequency, weighted by what each adds and taken over inverse squares, is 117 cm⁻¹.", "The lowest optical vibration's kinetic energy is 54% Lu, 32% Ta and 15% O, and the highest one's 100% O.", "The structure's symmetry forbids piezoelectricity."]}, "run_times": {"this_property": ["r²SCAN DFPT Γ-point phonons, permittivity and Born charges with their ground state (22 atoms, 36 k-points, further k-points of its own for the field's response): 79 s on 16 vCPUs (AMD EPYC)."]}}